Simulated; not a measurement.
{"formula": "CaLaRh2", "space_group": "Fm-3m", "property": "orbital make-up of the electronic states", "method": {"name": "r²SCAN, with Löwdin's projections of the states", "program": "our DFT code", "known_error": "In our tests on 61 crystals, our DFT code and VASP agreed within 0.05 eV on a centre and 1 point on a share nine times in ten, but another choice of orbitals often changes a share by 10 to 60% of itself, and typically moves a centre by 0.1 eV, or by 0.3 for an early metal's d and 0.7 for a metal's p."}, "notes": ["Our DFT code projects the states on free atoms' orbitals, made orthogonal by Löwdin's method, and our own script averages over energy, so counts and shares are approximate.", "A shell's centre is the mean energy of the middle 80% of its filled states, over all its element's atoms, and its marks are the means around their 10% and 90% points. Its count includes its share of the bonds, so a formally empty shell has one too.", "Energies are from the Fermi level, and states are counted down to −12 eV, or −17 for La 5d. A shell may have gaps between its marks, so its centre is a mean and needn't be a level. Weight in a distant band can pull a mark far out, and the centre too.", "Densities of states are of both spins, and are converged to about 5%, except beside narrow peaks and in dips. Those at the Fermi level are averaged over about 0.1 eV, so beside a steep edge they take in its tail.", "The rest of the states lies in shells that aren't named, such as most elements' outer s, or in no orbital, as between the atoms. Most metals' empty p shells aren't projected on, so their neighbours' counts and shares take in part of that weight.", "The empty d shell of Ca is projected on for the shares, and not for the counts.", "The d shells of Ca and La are wide enough to take in part of the neighbours' states, so their weight in the filled states and at the Fermi level can be too high.", "The f shell of La is empty in the free atom, so its count is mixed in from other states, and its weight in the filled states and at the Fermi level depends much on the projection."], "values": {"filled_shells": {"La 5d": {"electrons_per_atom": 2.3, "centre_eV": -2.41, "lower_mark_eV": -3.2, "upper_mark_eV": -0.7}, "La 4f": {"electrons_per_atom": 0.2, "centre_eV": -1.76, "lower_mark_eV": -2.8, "upper_mark_eV": -0.7}, "Rh 4d": {"electrons_per_atom": 8.6, "centre_eV": -2.0, "lower_mark_eV": -3.0, "upper_mark_eV": -1.1}}, "states_at_the_fermi_level_per_eV_per_atom": 0.46, "mean_states_per_eV_per_atom_in_ranges_from_the_fermi_level": {"−1.5 to 0 eV": 0.91, "−0.3 to 0 eV": 0.41, "0 to 0.3 eV": 0.6, "0 to 1.5 eV": 0.53}, "shares_at_the_fermi_level_percent": {"Rh 4d": 39, "La 5d": 21, "Ca 3d": 12, "La 4f": 2, "the rest": 27}, "states_at_the_fermi_level_per_eV_per_atom_of_its_element": {"Ca 3d": 0.22, "La 5d": 0.38, "La 4f": 0.036, "Rh 4d": 0.36}}, "structure": {"cell": {"a": 6.974}, "sites": [["Ca", "4a", 0, 0, 0], ["La", "4b", 0.5, 0.5, 0.5], ["Rh", "8c", 0.25, 0.25, 0.25]], "relaxed_in": "r²SCAN", "starting_structure": "a calculated one from the Alexandria database"}, "ground_state": {"method": "r²SCAN", "program": "our DFT code", "energy_above_hull_meV_per_atom": 87, "magnetic_order": "none"}, "notes_on_the_results": {"notes": ["Within 1.5 eV of the Fermi level the density of states, per eV and atom and averaged over about 0.1 eV, is highest (3.21) at the lower end of that range. Within 1.5 eV of the Fermi level it is lowest (0.36) at +0.55 eV."]}, "run_times": {"this_property": ["Our DFT code, r²SCAN single point with density of states, 2 runs (4 atoms, 9×9×9 k-mesh, 16×16×16 k-mesh for the density of states): 23 s each on 4 vCPUs (Intel Xeon).", "Of these, the runs added for the analysis of the shells (methods run: r²SCAN) used 92 vCPU-seconds.", "Of these, the runs added for the analysis of the Fermi level (methods run: r²SCAN) used 92 vCPU-seconds.", "A calculation may also rest on runs that weren't added for it."]}}